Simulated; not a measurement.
{"formula": "CaCu3Co4O12", "space_group": "Im-3", "property": "electric field gradients and quadrupole couplings", "method": {"name": "r²SCAN+U (U = 2.3 eV on Co)", "program": "dft", "known_error": "In our tests on 74 crystals, none a known magnet or with a U, 83 quadrupole couplings lay typically 10% from the measured ones, but small ones can be far off, and in four salts with nearly degenerate d orbitals Fe's Mössbauer splittings were mostly 1.6 to 3 times too large."}, "notes": ["The gradients are for atoms at rest. Vzz is the tensor's principal value of largest size. A coupling is the size of eQVzz/h, for the isotope's tabulated quadrupole moment Q (Stone, IAEA, INDC(NDS)-0833, 2021).", "The remaining notes are on the crystal's structure and ground state.", "r²SCAN binds monovalent Cu in oxides too weakly against divalent Cu and the metal, by about 0.1 eV for each Cu atom in our test against measurement. So it makes Cu₂O unstable against CuO and Cu, though the real one is stable.", "r²SCAN+U can choose the wrong magnetic order, or give one to a crystal that really has none."], "caution": "Some of these results are doubtful; see the notes after them.", "structure": {"cell": {"a": 7.089}, "sites": [["Ca", "2a", 0, 0, 0], ["Cu", "6b", 0, 0.5, 0.5], ["Co", "8c", 0.25, 0.25, 0.25], ["O", "24g", 0, 0.1751, 0.3095]], "relaxed_in": "r²SCAN+U (U = 2.3 eV on Co)", "starting_structure": "a calculated one from the Materials Project"}, "values": {"sites": {"Ca": {"Vzz_1e21_V_per_m2": 0.21, "asymmetry": 0.15, "isotope": "43Ca", "quadrupole_coupling_size_MHz": 0.209, "highest_NQR_line_MHz": 0.045}, "Cu": {"Vzz_1e21_V_per_m2": -13.4, "asymmetry": 0.14, "Vzz_axis": "along ⟨100⟩", "isotope": "63Cu", "quadrupole_coupling_size_MHz": 71.3, "highest_NQR_line_MHz": 35.8}, "Co": {"Vzz_1e21_V_per_m2": -0.87, "asymmetry": 0.63, "isotope": "59Co", "quadrupole_coupling_size_MHz": 8.87, "highest_NQR_line_MHz": 1.82}, "O": {"Vzz_1e21_V_per_m2": -12.5, "asymmetry": 0.06, "isotope": "17O", "quadrupole_coupling_size_MHz": 7.77, "highest_NQR_line_MHz": 2.33}}}, "ground_state": {"method": "r²SCAN+U", "program": "dft", "energy_above_hull_meV_per_atom": 47, "magnetic_order": "ferromagnetic"}, "notes_on_the_results": {"notes": ["Among the atoms of Cu, Vzz lies along 3 different directions.", "By Löwdin's projections, Cu's d orbitals hold 9.15 electrons, and dxy + dx²−y² − (dxz + dyz)/2 − dz² is −0.71, with z along the axis of Vzz. These counts move charge from anions to cations, so they compare only between sites with like neighbours, and to about 0.03 electron. A positive imbalance makes Vzz more positive, but uneven p orbitals, which aren't counted, often outweigh it.", "At Ca, Co and O, a coarser mesh of k-points may change the gradient by up to a quarter, or by 0.04 × 10²¹ V/m² where it is small.", "The gradients are those of the magnetic state, whose order, uneven filling of the orbitals or slight distortion can give a site a gradient or an asymmetry that the structure's symmetry forbids. Where it makes a site's atoms differ, the largest is given. Vzz runs from −13.4 to −13.0 at Cu. An NQR line leaves out the hyperfine field of that order, which would split it.", "The remaining notes are on the crystal's structure and ground state.", "In its magnetic order, a distortion strains the crystal by up to 0.2%, which is averaged out in the structure that is given.", "The ground state's Fermi level lies about 0.2 eV below a gap of about 0.5 eV, with 1 hole between them for every 20 atoms.", "The crystal comes out as a metal with its U, which suits insulators: a U favours moments, and an order of charges or orbitals that would open a gap can be missed."]}, "run_times": {"this_property": ["r²SCAN+U single point with electric field gradients, 2 runs (20 atoms, spin-polarised): 1.8 min (500 k-points) and 2.4 min (1,215 k-points) on 16 vCPUs (AMD EPYC).", "r²SCAN+U single point (20 atoms, 500 k-points, spin-polarised): 90 s on 16 vCPUs (AMD EPYC).", "Together these used 90 vCPU-minutes."]}}